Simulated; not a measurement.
{"formula": "Rb3PaS4", "space_group": "Cmmm", "property": "band gap", "method": {"name": "HSE06, without phonons or spin–orbit coupling, but for the values that name the coupling", "program": "dft", "known_error": "In our three tests on gaps that end in an empty f level, HSE06 without spin–orbit coupling lay 0 to 1.1 eV above the measured optical gap."}, "notes": ["The change that spin–orbit coupling makes to the gap is from HSE06 made self-consistent with it.", "Coordinates of k are in the reciprocal axes of the conventional cell.", "The remaining notes are on the crystal's structure and ground state.", "Few compounds of Pa have been made, so a missing competing phase is likelier than usual."], "caution": "The crystal's structure or ground state is in some doubt; see the notes after the results.", "values": {"band_gap_eV": 2.73, "gap_type": "indirect", "valence_top_at": "zone-boundary point k = (0, 1, 0)", "conduction_bottom_at": "zone-boundary point k = (0.5, 0.5, 0.5)", "least_direct_gap_eV": 2.88, "least_direct_gap_at": "zone-boundary point k = (0, 0, 0.5)", "band_gap_with_spin_orbit_eV": 2.52, "least_direct_gap_with_spin_orbit_eV": 2.66}, "structure": {"cell": {"a": 9.187, "b": 12.839, "c": 4.231}, "sites": [["Rb", "2a", 0, 0, 0], ["Rb", "4f", 0.25, 0.25, 0.5], ["Pa", "2b", 0.5, 0, 0], ["S", "4h", 0.3048, 0, 0.5], ["S", "4i", 0, 0.302, 0]], "relaxed_in": "r²SCAN+rVV10", "starting_structure": "a calculated one from the Open Quantum Materials Database"}, "ground_state": {"method": "r²SCAN+rVV10", "program": "dft", "energy_above_hull_meV_per_atom": 43, "band_gap_eV": 1.78, "band_gap_with_spin_orbit_eV": 1.52, "magnetic_order": "none"}, "notes_on_the_results": {"notes": ["The remaining notes are on the crystal's structure and ground state.", "The crystal lies 43 meV per atom above another structure of this formula, one built by analogy with a form of Rb₃US₄, in space group P2/c."]}, "run_times": {"this_property": ["HSE06 single point with band energies (8 atoms, 54 k-points, bands at 5 k-points): 1.7 min on 16 vCPUs (Intel Xeon).", "HSE06 single point (8 atoms, 16 k-points): 12 s on 16 vCPUs (AMD EPYC).", "HSE06+SOC single point (8 atoms, 16 k-points): 85 s on 16 vCPUs (Intel Xeon).", "Together these used 53 vCPU-minutes."]}}